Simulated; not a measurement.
{"formula": "Ba2NpSe2S2", "space_group": "I4/mmm", "property": "effective masses", "method": {"name": "r²SCAN+rVV10 without spin–orbit coupling or phonons, as the bare bands' conductivity masses, averaged over each edge's carriers at 300 K", "program": "The DFT code and BoltzTraP2 26.3.1", "known_error": "We have no test on magnets or on f bands, whose masses depend strongly on the functional."}, "notes": ["A carrier's mass is the harmonic mean over directions.", "The distance to the next band is the least at one k-point, among the states within 0.1 eV of the edge.", "The masses are averaged over magnetic domains.", "The moments are held in their order, which a real crystal may have lost at 300 K. Another order, even of nearly the same energy, can halve or double a heavy mass.", "In reality an actinide's 5f bands are much changed by spin–orbit coupling and by correlation, which are left out, so the figures for any edge that is made of them are only a rough guide.", "The remaining notes are on the crystal's structure and ground state.", "A partly filled 5f shell has several states in r²SCAN, and a calculation can end in one that is up to 0.1 eV per atom above the lowest, with another gap and another ranking of the magnetic orders.", "The ground state's moments on neptunium are the spins alone, without the orbital moments that spin–orbit coupling brings. The real moments on neptunium, and their order, may be quite different, or they may vanish.", "r²SCAN puts the filled 5f levels of neptunium too high and the empty ones too low, so the real gap may be much wider than r²SCAN's.", "With spin–orbit coupling a gap in r²SCAN+rVV10 is usually too narrow, so it needn't be nearer the real one than the gap without.", "r²SCAN+rVV10 can choose the wrong magnetic order, or give one to a crystal that really has none."], "caution": "Some of these results are doubtful; see the notes after them.", "values": {"electron_mass_mₑ": 2.8, "electron_masses_by_direction_mₑ": {"in the ab plane": 2.1, "along c": 7.3}, "electron_density_of_states_mass_mₑ": 3.4, "effective_density_of_conduction_states_at_300_K_per_cm3": 1.6e+20, "distance_to_the_next_conduction_band_of_its_spin_eV": 0.06, "hole_mass_mₑ": 2.7, "hole_masses_by_direction_mₑ": {"in the ab plane": 2.6, "along c": 3.1}, "hole_density_of_states_mass_mₑ": 2.7, "effective_density_of_valence_states_at_300_K_per_cm3": 1.1e+20, "distance_to_the_next_valence_band_of_its_spin_eV": 0.0}, "structure": {"cell": {"a": 5.179, "c": 16.5}, "sites": [["Ba", "4e", 0, 0, 0.3617], ["Np", "2a", 0, 0, 0], ["Se", "4e", 0, 0, 0.1692], ["S", "4c", 0, 0.5, 0]], "relaxed_in": "r²SCAN+rVV10", "starting_structure": "a calculated one from the Alexandria database"}, "ground_state": {"method": "r²SCAN+rVV10", "program": "dft", "energy_above_hull_meV_per_atom": 22, "magnetic_order": "antiferromagnetic", "kind_of_order_is_decided_in_this_method": false}, "notes_on_the_results": {"notes": ["The gap of these bands, 1.12 eV, is well under HSE06's, 2.26, so their edges may be other states than the real ones, or have other shapes.", "The magnetic cell is twice as large as the crystal's primitive cell. That folds the bands, so the next band can be the same one, brought from another wavevector.", "The remaining notes are on the crystal's structure and ground state.", "The magnetic order is undecided, since the states that were compared may fill their orbitals differently."]}, "run_times": {"this_property": ["r²SCAN+rVV10 single point with band energies, 5 runs (14 atoms, 108 k-points, spin-polarised): from 2.2 min (bands at 265 k-points) to 4.5 min (bands at 320 k-points) on 16 vCPUs, summing to 16 min.", "BoltzTraP2, band interpolation and Boltzmann transport (14 atoms, 12 bands, 529 irreducible k-points): 7 s on 4 vCPUs (Intel Xeon).", "Together these used 4.2 vCPU-hours."]}}